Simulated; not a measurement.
{"formula": "MgNi3Si2", "space_group": "P6_3/mmc", "property": "relaxed structure and formation energy", "method": {"name": "r²SCAN", "program": "dft", "known_error": "On alloys and other crystals with few anions or none in our tests, it missed measured formation enthalpies by 0.05 eV per atom and volumes by 1.5% on average. Its competing phases and elements may have used one too. Put on one zero, their energies agreed within 0.13 meV per atom in nine of ten, but about one magnetic run in fifty ended in another state."}, "notes": ["A learned potential took the relaxation's first steps, and DFT finished it. No distortion of lower symmetry was looked for, except any that an order of spins or orbitals brings, so the crystal may be unstable against one.", "The hull is built from a list of measured and predicted phases of these elements, in the same method. Most of those were relaxed by a learned potential and then loosely by DFT, which in a few left the potential's cell as it was.", "In our tests the cohesive energies of 22 transition metals missed by 0.4 eV per atom on average, and a compound carries its elements' errors in proportion.", "The states at the Fermi level are averaged over about 0.1 eV.", "A label such as Ni1 counts that element's sites, in the structure's order.", "The formation energy is relative to hcp Mg, ferromagnetic fcc Ni and diamond Si.", "Our list of phases has no other structure of this formula, so none was compared."], "values": {"formation_energy_eV_per_atom": -0.475, "energy_above_hull_meV_per_atom": 24, "cohesive_energy_eV_per_atom": 4.64, "band_gap_eV": 0.0, "states_at_fermi_level_per_eV_per_atom": 0.4, "unenhanced_sommerfeld_coefficient_mJ_per_K2_per_mol_of_atoms": 0.95, "density_g_per_cm3": 5.8, "volume_Å3_per_atom": 12.25, "magnetic_order": "none", "dimensions_of_bonding": 3, "is_polar": false, "nearest_neighbours_Å": {"Ni–Si": 2.28, "Mg–Ni": 2.68}, "neighbours": {"Mg": "8 Ni (6 at 2.68 and 2 at 2.78 Å) and 6 Si at 2.88 Å", "Ni1": "6 Si at 2.46 Å, 6 Ni at 2.62 Å and 2 Mg at 2.78 Å", "Ni2": "4 Si (3 at 2.28 and 1 at 2.32 Å), 4 Ni (3 at 2.62 and 1 at 2.89 Å) and 3 Mg at 2.68 Å", "Si": "7 Ni (3 at 2.28, 1 at 2.32 and 3 at 2.46 Å) and 3 Mg at 2.88 Å"}, "shortest_distances_of_other_pairs_Å": {"Si–Si": 2.99, "Mg–Mg": 3.9}, "lowest_mixture_of_other_formulas": [{"formula": "Mg6Ni16Si7", "space_group": "Fm-3m", "share_of_atoms": 0.537, "formation_energy_eV_per_atom": -0.534, "structure_is_from": "the Materials Project"}, {"formula": "NiSi", "space_group": "Pnma", "share_of_atoms": 0.296, "formation_energy_eV_per_atom": -0.475, "structure_is_from": "the Materials Project"}, {"formula": "MgNiSi", "space_group": "Pnma", "share_of_atoms": 0.167, "formation_energy_eV_per_atom": -0.431, "structure_is_by_analogy": true}], "energy_above_that_mixture_meV_per_atom": 24}, "structure": {"cell": {"a": 3.904, "c": 11.132}, "sites": [["Mg", "2b", 0, 0, 0.25], ["Ni", "2a", 0, 0, 0], ["Ni", "4f", "1/3", "2/3", 0.12], ["Si", "4f", "1/3", "2/3", 0.5885]], "relaxed_in": "r²SCAN", "before_relaxation": {"source": "a calculated one from the Alexandria database", "space_group": "P6_3/mmc", "cell": {"a": 3.947, "c": 11.182}, "sites": [["Mg", "2b", 0, 0, 0.25], ["Ni", "2a", 0, 0, 0], ["Ni", "4f", "1/3", "2/3", 0.121], ["Si", "4f", "1/3", "2/3", 0.5901]]}}, "notes_on_the_results": {"notes": ["The relaxed crystal is itself among the listed phases, one from Alexandria.", "No lower state came from starting with parallel or opposed spins."]}, "run_times": {"relaxation_and_ground_state": ["The learned potential PET-OMat, first guess at the structure, which DFT may not use (12 atoms): 12 s on 4 vCPUs (AMD EPYC).", "r²SCAN single point, 11 runs: from 7 s (12 atoms, 400 k-points, light settings) to 2.2 min (24 atoms, 162 k-points, spin-polarised, light settings) on 4 vCPUs, summing to 6.9 min.", "r²SCAN relaxation, 2 runs (12 atoms): 17 s (845 k-points, 5 steps) and 23 s (400 k-points, 6 steps) on 4 vCPUs (AMD EPYC).", "r²SCAN single point with band energies (12 atoms, 400 k-points, bands at 152 k-points): 18 s on 4 vCPUs (Intel Xeon 6975P-C).", "Together these used 32 vCPU-minutes."]}}